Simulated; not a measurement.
{"formula": "La4IrSn", "space_group": "C2/c", "property": "electric field gradients and quadrupole couplings", "method": {"name": "r²SCAN", "program": "dft", "known_error": "These runs use's own PAW data, which differ from the ground state's."}, "notes": ["The gradients are for atoms at rest. Vzz is the tensor's principal value of largest size. A coupling is the size of eQVzz/h, for the isotope's tabulated quadrupole moment Q (Stone, IAEA, INDC(NDS)-0833, 2021). A site's number counts its element's sites in the structure's order.", "Spin–orbit coupling is left out, which can move the gradients at and beside Ir and Sn. In our tests it moved some heavy elements' by next to nothing, and Bi's in Bi₂Se₃ by over half."], "caution": "Some of these results are doubtful; see the notes after them.", "values": {"sites": {"La1": {"Vzz_1e21_V_per_m2": -10.3, "asymmetry": 0.49, "isotope": "139La", "quadrupole_coupling_size_MHz": 51.1, "highest_NQR_line_MHz": 10.7}, "La2": {"Vzz_1e21_V_per_m2": -10.0, "asymmetry": 0.78, "isotope": "139La", "quadrupole_coupling_size_MHz": 50.0, "highest_NQR_line_MHz": 10.0}, "Ir": {"Vzz_1e21_V_per_m2": 27.3, "asymmetry": 0.69, "Vzz_axis": "at 14° to its shortest bond (to La)", "isotope": "191Ir", "quadrupole_coupling_size_MHz": 539, "highest_NQR_line_MHz": 290}, "Sn": {"Vzz_1e21_V_per_m2": 5.44, "asymmetry": 0.14}}}, "structure": {"cell": {"a": 16.223, "b": 5.96, "c": 8.246, "beta": 105.62}, "sites": [["La", "8f", 0.0774, 0.1509, 0.9373], ["La", "8f", 0.1795, 0.3703, 0.638], ["Ir", "4c", 0.25, 0.25, 0], ["Sn", "4e", 0, 0.353, 0.25]], "relaxed_in": "r²SCAN", "starting_structure": "a calculated one from the Alexandria database"}, "ground_state": {"method": "r²SCAN", "program": "dft", "energy_above_hull_meV_per_atom": 95, "magnetic_order": "none"}, "notes_on_the_results": {"notes": ["By Löwdin's projections in the DFT code, Ir's d orbitals hold 7.99 electrons, and dxy + dx²−y² − (dxz + dyz)/2 − dz² is +0.05, with z along the axis of Vzz. These counts move charge from anions to cations, so they compare only between sites with like neighbours, and to about 0.03 electron. A positive imbalance makes Vzz more positive, but uneven p orbitals, which aren't counted, often outweigh it.", "The gradient at Ir is less sure than the known error says.", "At La1, La2 and Sn, a coarser mesh of k-points may change the gradient by up to a quarter, or by 0.04 × 10²¹ V/m² where it is small."]}, "run_times": {"this_property": ["r²SCAN single point with electric field gradients (12 atoms, 512 k-points): 2.5 min on 4 vCPUs (Intel Xeon).", "r²SCAN single point with electric field gradients on a coarser k-mesh as a check (12 atoms, 240 k-points): 2.0 min on 4 vCPUs (Intel Xeon).", "r²SCAN single point (12 atoms, 240 k-points): 40 s on 16 vCPUs (Intel Xeon).", "Together these used 29 vCPU-minutes."]}}